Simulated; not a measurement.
{"formula": "Pb2O3", "space_group": "P2_1/c", "property": "relaxed structure and ground state", "method": {"name": "vdW-DF-cx", "program": "VASP 6.6.1", "in_general": "The crystal is relaxed with density functional theory in VASP, a plane-wave PAW code, using vdW-DF-cx, a nonlocal van der Waals functional, with spin. DFT starts from a learned potential's guess (PET-MAD or PET-OMat) where that lies near the starting structure, and from the starting structure too where the guess goes far. A few collinear magnetic orders are tried wherever a moment survives, and the relaxation keeps the starting symmetry unless such an order lowers it. All this is at 0 K, for perfectly ordered crystals, without zero-point energy, spin–orbit coupling or a Hubbard U. VASP gives the energies, forces and stresses, and our own optimiser moves the atoms and the cell, with the stress corrected for the finite cutoff.", "caveats": ["Spin–orbit coupling, which is left out, may narrow or close this gap. In our tests on 186 insulators with lead, pooled over methods from PBE and r²SCAN to hybrids and G₀W₀, it took 0.3 eV off the gap in the median, and up to 1.4."]}, "structure": {"cell": {"a": 7.575, "b": 5.685, "c": 7.823, "beta": 112.96}, "sites": [["Pb", "4e", 0.0913, 0.2458, 0.1172], ["Pb", "4e", 0.3883, 0.7398, 0.8606], ["O", "4e", 0.073, 0.063, 0.3617], ["O", "4e", 0.192, 0.5933, 0.5491], ["O", "4e", 0.3732, 0.128, 0.7717]], "relaxed_in": "vdW-DF-cx", "starting_structure": "a calculated one from the Materials Project", "before_relaxation": {"space_group": "P2_1/c", "cell": {"a": 7.601, "b": 5.681, "c": 7.851, "beta": 112.93}, "sites": [["Pb", "4e", 0.0886, 0.2456, 0.1171], ["Pb", "4e", 0.3877, 0.7417, 0.8539], ["O", "4e", 0.0663, 0.0675, 0.3596], ["O", "4e", 0.1906, 0.5912, 0.5504], ["O", "4e", 0.3687, 0.1269, 0.7651]]}}, "values": {"volume_Å3_per_atom": 15.51, "density_g_per_cm3": 9.9, "formation_energy_eV_per_atom": -1.032, "band_gap_eV": 1.1, "least_direct_gap_eV": 1.16, "magnetic_order": "none"}, "notes_on_the_results": {"notes": ["Relaxed Pb₂O₃: space group P2_1/c, 20 atoms in the primitive cell, 15.51 Å³ per atom, 9.90 g/cm³", "Neighbours: Pb1 has 6 O (1 at 2.13, 2 at 2.21 and 3 at 2.23 Å) [PbO₆ octahedron, angles 80 to 99°]. Pb2 has 6 O at 2.30 to 2.95 Å [1 more O at 3.43 Å]. O1 has 4 Pb (3 at 2.23 and 1 at 2.95 Å). O2 has 4 Pb (2 at 2.21, 1 at 2.45 and 1 at 2.64 Å). O3 has 4 Pb (3 at 2.13 to 2.49 and 1 at 2.84 Å). The shortest Pb–Pb distance is 3.33 Å.", "Formation energy: −1.032 eV per atom, from fcc Pb (space group Fm-3m) and O₂ molecules.", "Magnetism: no moments survive from a start with parallel spins.", "Band gap (vdW-DF-cx): 1.10 eV, indirect, from a point near k = (0, 0.22, 0) to a point near k = (0.25, 0, −0.4). The least direct gap is 1.16 eV, at a point near k = (0.4, 0, −0.09). Spin–orbit coupling, which is left out, may narrow or close this gap. In our tests on 186 insulators with lead, pooled over methods from PBE and r²SCAN to hybrids and G₀W₀, it took 0.3 eV off the gap in the median, and up to 1.4. Here k is in the reciprocal axes of the conventional cell."]}, "run_times": {"this_calculation": ["VASP, vdW-DF-cx single point, 2 runs (20 atoms): 68 s (24 k-points, spin-polarised, light settings) and 2.5 min (72 k-points) on 32 vCPUs (AMD EPYC).", "The learned potential PET-OMat, finite-difference Hessian to precondition DFT's relaxation (20 atoms): 13 s on 4 vCPUs (Intel Xeon).", "VASP, vdW-DF-cx relaxation (20 atoms, 24 k-points, 4 steps): 4.3 min on 32 vCPUs (AMD EPYC).", "VASP, vdW-DF-cx single point with band energies (20 atoms, 36 k-points, bands at 190 k-points): 8.3 min on 32 vCPUs (AMD EPYC).", "Together these used 8.7 vCPU-hours."]}}